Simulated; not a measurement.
{"formula": "Sr2LaPt4Sn3", "space_group": "P-4m2", "property": "electric field gradients and quadrupole couplings", "method": {"name": "r²SCAN", "program": "dft", "known_error": "These runs use's own PAW data, which differ from the ground state's."}, "notes": ["The gradients are for atoms at rest. Vzz is the tensor's principal value of largest size. A coupling is the size of eQVzz/h, for the isotope's tabulated quadrupole moment Q (Stone, IAEA, INDC(NDS)-0833, 2021). A site's number counts its element's sites in the structure's order.", "Spin–orbit coupling is left out, which can move the gradients at and beside Pt and Sn. In our tests it moved some heavy elements' by next to nothing, and Bi's in Bi₂Se₃ by over half."], "caution": "Some of these results are doubtful; see the notes after them.", "values": {"sites": {"Sr": {"Vzz_1e21_V_per_m2": 2.11, "asymmetry": 0.17, "isotope": "87Sr", "quadrupole_coupling_size_MHz": 15.6, "highest_NQR_line_MHz": 2.59}, "La": {"Vzz_1e21_V_per_m2": 19.5, "asymmetry": 0.0, "isotope": "139La", "quadrupole_coupling_size_MHz": 97.0, "highest_NQR_line_MHz": 20.8}, "Pt1": {"Vzz_1e21_V_per_m2": 13.0, "asymmetry": 0.0, "Vzz_axis": "along c"}, "Pt2": {"Vzz_1e21_V_per_m2": 2.87, "asymmetry": 0.0, "Vzz_axis": "along c"}, "Pt3": {"Vzz_1e21_V_per_m2": 45.4, "asymmetry": 0.17, "Vzz_axis": "at right angles to c"}, "Sn1": {"Vzz_1e21_V_per_m2": 9.15, "asymmetry": 0.0}, "Sn2": {"Vzz_1e21_V_per_m2": -5.34, "asymmetry": 0.23}}}, "structure": {"cell": {"a": 4.752, "c": 10.988}, "sites": [["Sr", "2g", 0, 0.5, 0.2792], ["La", "1a", 0, 0, 0], ["Pt", "1c", 0.5, 0.5, 0.5], ["Pt", "1d", 0, 0, 0.5], ["Pt", "2g", 0, 0.5, 0.8544], ["Sn", "1b", 0.5, 0.5, 0], ["Sn", "2g", 0, 0.5, 0.6158]], "relaxed_in": "r²SCAN", "starting_structure": "a calculated one from the Alexandria database"}, "ground_state": {"method": "r²SCAN", "program": "dft", "energy_above_hull_meV_per_atom": 75, "magnetic_order": "none"}, "notes_on_the_results": {"notes": ["By Löwdin's projections in the DFT code, Pt1's d orbitals hold 9.15 electrons, and dxy + dx²−y² − (dxz + dyz)/2 − dz² is −0.06, with z along the axis of Vzz; Pt2's d orbitals hold 9.15 electrons, and dxy + dx²−y² − (dxz + dyz)/2 − dz² is −0.02, with z along the axis of Vzz; Pt3's d orbitals hold 9.06 electrons, and dxy + dx²−y² − (dxz + dyz)/2 − dz² is +0.01, with z along the axis of Vzz. These counts move charge from anions to cations, so they compare only between sites with like neighbours, and to about 0.03 electron. A positive imbalance makes Vzz more positive, but uneven p orbitals, which aren't counted, often outweigh it.", "The gradient at Pt1, Pt2 and Pt3 is what is left of large parts that cancel.", "At Sr, La, Sn1 and Sn2, a coarser mesh of k-points may change the gradient by up to a quarter, or by 0.04 × 10²¹ V/m² where it is small.", "We haven't compared a gradient at Pt1, Pt2 and Pt3 with measurement, so the known error doesn't cover it."]}, "run_times": {"this_property": ["r²SCAN single point with electric field gradients (10 atoms, 1,620 k-points): 1.8 min on 4 vCPUs (Intel Xeon).", "r²SCAN single point with electric field gradients on a coarser k-mesh as a check (10 atoms, 768 k-points): 53 s on 4 vCPUs (Intel Xeon).", "r²SCAN single point (10 atoms, 384 k-points): 43 s on 4 vCPUs (AMD EPYC).", "Together these used 14 vCPU-minutes."]}}